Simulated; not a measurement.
{"formula": "LaY2In", "space_group": "I-4m2", "property": "relaxed structure and formation energy", "method": {"name": "r²SCAN", "program": "dft", "known_error": "On alloys and other crystals with few anions or none in our tests, it missed measured formation enthalpies by 0.05 eV per atom and volumes by 1.5% on average. Its competing phases and elements may have used any of our builds. Put on one zero, their energies agreed within 0.13 meV per atom in nine of ten, but about one magnetic run in fifty ended in another state."}, "notes": ["A learned potential took the relaxation's first steps, and DFT finished it. No distortion of lower symmetry was looked for, except any that an order of spins or orbitals brings, so the crystal may be unstable against one.", "The hull is built from a list of measured and predicted phases of these elements, in the same method. Most of those were relaxed by a learned potential and then loosely by DFT, which in a few left the potential's cell as it was.", "In our tests the cohesive energies of 22 transition metals missed by 0.4 eV per atom on average, and a compound carries its elements' errors in proportion.", "The states at the Fermi level are averaged over about 0.1 eV.", "A label such as Y1 counts that element's sites, in the structure's order.", "The formation energy is relative to double hcp La, hcp Y (ferromagnetic in r²SCAN, unlike the real metal; the moments lower that metal by about 40 meV per Y atom) and tetragonal In.", "Our list of phases has no other structure of this formula, so none was compared."], "caution": "Some of these results are doubtful; see the notes after them.", "values": {"formation_energy_eV_per_atom": -0.306, "energy_above_hull_meV_per_atom": 72, "cohesive_energy_eV_per_atom": 3.95, "band_gap_eV": 0.0, "states_at_fermi_level_per_eV_per_atom": 0.87, "unenhanced_sommerfeld_coefficient_mJ_per_K2_per_mol_of_atoms": 2.06, "density_g_per_cm3": 5.9, "volume_Å3_per_atom": 30.35, "magnetic_order": "ferromagnetic", "kind_of_order_is_decided_in_this_method": false, "net_moment_μB_per_formula_unit": 1.7, "dimensions_of_bonding": 3, "is_polar": false, "nearest_neighbours_Å": {"La–Y": 3.44, "Y–In": 3.44}, "neighbours": {"La": "8 Y (4 at 3.44 and 4 at 3.53 Å) and 4 In at 3.53 Å [cuboctahedron]", "Y1": "4 La at 3.44 Å, 4 Y at 3.53 Å and 4 In at 3.53 Å [cuboctahedron]", "Y2": "4 In at 3.44 Å, 4 La at 3.53 Å and 4 Y at 3.53 Å [cuboctahedron]", "In": "8 Y (4 at 3.44 and 4 at 3.53 Å) and 4 La at 3.53 Å [cuboctahedron]"}, "lowest_mixture_of_other_formulas": [{"formula": "Y2In", "space_group": "P6_3/mmc", "share_of_atoms": 0.5, "formation_energy_eV_per_atom": -0.495, "structure_is_from": "the Materials Project"}, {"formula": "La3In", "space_group": "P6_3/mmc", "share_of_atoms": 0.333, "formation_energy_eV_per_atom": -0.392, "structure_is_by_analogy": true}, {"formula": "Y", "share_of_atoms": 0.167}], "energy_above_that_mixture_meV_per_atom": 72}, "structure": {"cell": {"a": 4.869, "c": 10.24}, "sites": [["La", "2a", 0, 0, 0], ["Y", "2b", 0, 0, 0.5], ["Y", "2c", 0, 0.5, 0.25], ["In", "2d", 0, 0.5, 0.75]], "relaxed_in": "r²SCAN", "before_relaxation": {"source": "a calculated one from the Alexandria database", "space_group": "I-4m2", "cell": {"a": 4.847, "c": 10.201}, "sites": [["La", "2a", 0, 0, 0], ["Y", "2b", 0, 0, 0.5], ["Y", "2c", 0, 0.5, 0.25], ["In", "2d", 0, 0.5, 0.75]]}}, "notes_on_the_results": {"notes": ["The La₃In in the mixture lies 6 meV per atom below a measured form, which is in space group Pm-3m (COD 1538828).", "The magnetic order is undecided, since the lowest states are too close to rank with confidence. DFT often gives a metal weak moments that the real one lacks, so this one's may not be real."]}, "run_times": {"relaxation_and_ground_state": ["The learned potential PET-MAD, first guess at the structure, which DFT may not use (4 atoms): 11 s on 4 vCPUs (Intel Xeon).", "r²SCAN single point, 11 runs: from 11 s (4 atoms, 400 k-points, light settings) to 61 s (8 atoms, 196 k-points, spin-polarised, light settings) on 4 vCPUs (Intel Xeon), summing to 5.2 min.", "r²SCAN single point, 9 runs (spin-polarised): from 23 s (8 atoms, 216 k-points, light settings) to 2.4 min (8 atoms, 1,024 k-points) on 16 vCPUs (Intel Xeon), summing to 9.0 min.", "r²SCAN relaxation (4 atoms, 400 k-points, spin-polarised, 5 steps): 88 s on 4 vCPUs (Intel Xeon).", "r²SCAN relaxation, 7 runs (spin-polarised): from 33 s (4 atoms, 2,025 k-points, 4 steps) to 7.0 min (16 atoms, 512 k-points, 3 steps) on 16 vCPUs (Intel Xeon), summing to 16 min.", "r²SCAN single point with band energies (4 atoms, 2,048 k-points, bands at 199 k-points, spin-polarised): 41 s on 16 vCPUs (Intel Xeon).", "Together these used 7.4 vCPU-hours."]}}